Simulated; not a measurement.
{"formula": "BiPdO3", "space_group": "P2_1/m", "property": "elastic stiffness", "method": {"name": "r²SCAN, from the stresses under strains of about 1% with the atoms relaxed, at 0 K", "program": "dft", "known_error": "In our tests of r²SCAN on semiconductors and insulators without moments, the bulk modulus was typically 6% from the measured one (167 crystals), and the shear modulus 4%, mostly too high (57)."}, "notes": ["The constants are the independent ones, in Voigt's notation, with x along a and y in the plane of a and b.", "The first three moduli are a polycrystal's, as Hill's means of Reuss's and Voigt's bounds, and they give the sound speeds and the Debye temperature. The hydrostatic bulk modulus is a single crystal's, in the limit of zero pressure. The minimum conductivity is Cahill's estimate of what vibrations alone would carry in the same solid fully disordered, at high temperature, and isn't the crystal's.", "An elastically stable crystal can still have unstable vibrations.", "The values leave out spin–orbit coupling."], "caution": "The crystal's structure or ground state is in some doubt; see the notes after the results.", "values": {"bulk_modulus_GPa": 137, "shear_modulus_GPa": 55.0, "young_modulus_GPa": 146, "poisson_ratio": 0.32, "elastically_stable": true, "elastic_constants_GPa": {"C11": 168, "C12": 93.2, "C13": 106, "C22": 265, "C23": 96.1, "C33": 278, "C44": 67.5, "C55": 40.8, "C66": 49.0, "C15": 23.5, "C25": -5.3, "C35": 23.7, "C46": -9.5}, "density_g_per_cm3": 9.34, "hydrostatic_bulk_modulus_GPa": 130, "bulk_modulus_bounds_GPa": [130, 145], "shear_modulus_bounds_GPa": [50.8, 59.2], "universal_anisotropy_index": 0.95, "bulk_over_shear_modulus": 2.5, "young_moduli_along_x_y_z_GPa": [106, 196, 201], "linear_compressibilities_along_x_y_z_per_TPa": [4.55, 1.52, 1.62], "longitudinal_sound_speed_km_per_s": 4.75, "transverse_sound_speed_km_per_s": 2.43, "mean_sound_speed_km_per_s": 2.72, "debye_temperature_K": 345, "minimum_lattice_thermal_conductivity_W_per_m_K": 0.97}, "structure": {"cell": {"a": 5.793, "b": 7.367, "c": 6.284, "beta": 105.39}, "sites": [["Bi", "2e", 0.0036, 0.25, 0.5477], ["Bi", "2e", 0.539, 0.25, 0.0552], ["Pd", "2a", 0, 0, 0], ["Pd", "2d", 0.5, 0, 0.5], ["O", "2e", 0.1091, 0.25, 0.9529], ["O", "2e", 0.3515, 0.25, 0.4987], ["O", "4f", 0.1235, 0.5503, 0.7357], ["O", "4f", 0.3488, 0.5362, 0.1709]], "relaxed_in": "r²SCAN", "starting_structure": "a calculated one from the Alexandria database"}, "ground_state": {"method": "r²SCAN", "program": "dft", "energy_above_hull_meV_per_atom": 49, "magnetic_order": "none"}, "notes_on_the_results": {"notes": ["The remaining notes are on the crystal's structure and ground state.", "Only estimates put some other structures of this formula higher, so one may still be lower. They rest partly on stored DFT results in the DFT code's r²SCAN+rVV10, shifted by a fit to the scale of the DFT code's r²SCAN, and partly on a structure that a learned potential relaxed, and DFT didn't.", "In our tests on compounds of Rh, Ir, Pd, Pt or Au with oxygen or a halogen, so narrow a gap in r²SCAN was typically 45 to 65% narrower than HSE06's, which may itself be too wide."]}, "run_times": {"this_property": ["r²SCAN relaxation in a fixed cell for the elastic constants, 9 runs (20 atoms, 210 k-points): from 29 s (2 steps) to 70 s (6 steps) on 16 vCPUs, summing to 7.8 min.", "r²SCAN single point for the elastic constants (20 atoms, 210 k-points): 23 s on 16 vCPUs (Intel Xeon).", "Together these used 2.2 vCPU-hours."]}}